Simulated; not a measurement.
{"formula": "NaLi3GeO4", "space_group": "I4_1/a", "property": "refractive index and optical absorption", "method": {"name": "r²SCAN by independent particles, moved to HSE06's gap, without excitons, local fields, phonons or spin–orbit coupling", "program": "dft", "known_error": "In our tests on 54 crystals with direct gaps over 1.2 eV, it missed the refractive index measured below the gap by 3% on average, while Abbe numbers were about a quarter too high, and absorption near the edge was often only half the measured."}, "notes": ["The remaining notes are on the crystal's structure and ground state.", "The gap in r²SCAN is typically 20 to 30% too narrow, by our tests."], "structure": {"origin_choice": 2, "cell": {"a": 11.02, "c": 12.715}, "sites": [["Na", "16f", 0.227, 0.011, 0.408], ["Li", "16f", 0.0089, 0.1053, 0.3186], ["Li", "16f", 0.0219, 0.0933, 0.0563], ["Li", "16f", 0.0285, 0.0873, 0.5635], ["Ge", "16f", 0.0333, 0.0743, 0.8072], ["O", "16f", 0.0529, 0.4022, 0.9215], ["O", "16f", 0.0608, 0.421, 0.6955], ["O", "16f", 0.082, 0.4218, 0.1842], ["O", "16f", 0.0861, 0.4147, 0.4483]], "relaxed_in": "r²SCAN", "starting_structure": "a measured one from the Crystallography Open Database"}, "values": {"refractive_index_at_long_wavelengths": 1.62, "electronic_permittivity": 2.64, "refractive_index_at_589_nm": 1.64, "birefringence_at_long_wavelengths": 0.005, "birefringence_at_589_nm": 0.005, "abbe_number": 50, "onset_of_direct_absorption_at_1_per_μm_eV": 5.91, "onset_above_band_gap_eV": 0.27, "onset_of_direct_absorption_at_10_per_μm_eV": 6.29, "direct_absorption_at_589_nm_per_μm": 0, "efficiency_of_an_ideal_solar_cell_0.5_μm_thick_by_direct_absorption_percent": 0.0}, "ground_state": {"method": "r²SCAN", "program": "dft", "energy_above_hull_meV_per_atom": 0, "magnetic_order": "none"}, "notes_on_the_results": {"notes": ["Every transition is moved up by 1.09 eV, which makes the least direct gap 5.66 eV, as in HSE06. The band gap in HSE06 is 5.64 eV, and without phonons nothing is absorbed between the two.", "The transition across r²SCAN's least direct gap, at Γ, is forbidden or nearly so: its Kane energy 2|p|²/m is under 0.01 eV. The first transition at that point whose mean Kane energy is 1 eV or more lies 0.28 eV higher.", "Some polarisation reaches 1 per μm at 5.85 eV, and at 5.93 eV all of them do, a spread of 0.08 eV. By axis, it is first reached at 5.85 eV across c and 5.93 eV along c.", "Up to 13 eV, the mean ε₂, smoothed by 0.1 eV, has peaks of 2.0 at 8.3 eV and 2.8 at 10.9 eV.", "The onsets share the error of HSE06's gap. In our tests on crystals other than halides to which it gave 4 to 6 eV, HSE06 missed 14 measured band gaps by 0.4 eV on average, nearly always too narrow, and 28 edges of absorption by as much, either way."]}, "run_times": {"this_property": ["HSE06 single point with band energies (72 atoms, 2×2×2 k-mesh, bands at 2 k-points): 28 s on 32 vCPUs (AMD EPYC).", "r²SCAN single point with independent-particle optics (72 atoms, 3×3×3 k-mesh, 405 bands, k·p interpolation between the k-points): 65 s on 16 vCPUs (AMD EPYC).", "r²SCAN single point with independent-particle optics (72 atoms, 3×3×3 k-mesh, 1 k-point for the optics, 120 empty bands): 30 s on 16 vCPUs (AMD EPYC).", "Together these used 40 vCPU-minutes."]}}